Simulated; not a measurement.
{"formula": "MnCrN2", "space_group": "P6_3/mmc", "property": "relaxed structure and formation energy", "method": {"name": "r²SCAN", "program": "dft", "known_error": "On magnetic metals in our tests, it missed measured formation enthalpies by 0.08 eV per atom and volumes by 2% on average. Its competing phases and elements may have used any of our builds. Put on one zero, their energies agreed within 0.13 meV per atom in nine of ten, but about one magnetic run in fifty ended in another state."}, "notes": ["A learned potential took the relaxation's first steps, and DFT finished it. No distortion of lower symmetry was looked for, except any that an order of spins or orbitals brings, so the crystal may be unstable against one.", "The hull is built from a list of measured and predicted phases of these elements, in the same method. Most of those were relaxed by a learned potential and then loosely by DFT, which in a few left the potential's cell as it was.", "In our tests the cohesive energies of 22 transition metals missed by 0.4 eV per atom on average, and a compound carries its elements' errors in proportion.", "The states at the Fermi level are averaged over about 0.1 eV.", "A non-collinear magnetic order, of which none was calculated, may be lower.", "r²SCAN can give a metal moments that are too large, or that the real one lacks, and can choose the wrong order."], "values": {"formation_energy_eV_per_atom": -0.494, "energy_above_hull_meV_per_atom": 230, "cohesive_energy_eV_per_atom": 4.57, "band_gap_eV": 0.0, "states_at_fermi_level_per_eV_per_atom": 0.24, "unenhanced_sommerfeld_coefficient_mJ_per_K2_per_mol_of_atoms": 0.56, "density_g_per_cm3": 6.3, "volume_Å3_per_atom": 8.9, "magnetic_order": "antiferromagnetic", "kind_of_order_is_decided_in_this_method": true, "net_moment_μB_per_formula_unit": 0.0, "dimensions_of_bonding": 3, "is_polar": false, "nearest_neighbours_Å": {"Cr–N": 2.04, "Mn–N": 2.12}, "neighbours": {"Mn": "6 N at 2.12 Å, 2 Cr at 2.59 Å and 6 Mn at 2.81 Å [MnN₆ octahedron, angles 83 to 97°]", "Cr": "6 N at 2.04 Å, 2 Mn at 2.59 Å and 6 Cr at 2.81 Å [CrN₆ trigonal prism]", "N": "3 Cr at 2.04 Å and 3 Mn at 2.12 Å"}, "lowest_mixture_of_other_formulas": [{"formula": "CrN", "space_group": "Fm-3m", "share_of_atoms": 0.5, "formation_energy_eV_per_atom": -0.862, "structure_is_from": "the Materials Project"}, {"formula": "MnN", "space_group": "Fm-3m", "share_of_atoms": 0.5, "formation_energy_eV_per_atom": -0.587, "structure_is_from": "the Materials Project"}], "energy_above_that_mixture_meV_per_atom": 230}, "structure": {"cell": {"a": 2.815, "c": 10.374}, "sites": [["Mn", "2a", 0, 0, 0], ["Cr", "2b", 0, 0, 0.25], ["N", "4f", "1/3", "2/3", 0.1315]], "relaxed_in": "r²SCAN", "before_relaxation": {"source": "a guess, made by putting other elements into another crystal's structure, and relaxing or resizing it with learned potentials", "space_group": "P6_3/mmc", "cell": {"a": 2.735, "c": 10.23}, "sites": [["Mn", "2a", 0, 0, 0], ["Cr", "2b", 0, 0, 0.25], ["N", "4f", "1/3", "2/3", 0.1276]]}}, "notes_on_the_results": {"notes": ["Through its 6 N, Mn shares faces with 2 Cr, edges with 6 Mn, and corners with 12 Cr. Through its 6 N, Cr shares faces with 2 Mn, edges with 6 Cr, and corners with 12 Mn.", "The formation energy is relative to antiferromagnetic δ-Mn (lower in r²SCAN than its usual form), antiferromagnetic bcc Cr and N₂ molecules.", "Another structure of this formula, one from the Materials Project in space group Pna2_1, lies 56 meV per atom below the crystal. That structure has a formation energy of −0.550 eV per atom and 11.3 Å³ per atom, and is listed with 16 atoms in its primitive cell. On its own mesh of k-points, that structure's gap is zero in r²SCAN (a full calculation may find another magnetic order, and a gap that differs by about 1 eV).", "The relaxed crystal is itself among the listed phases, one built by analogy with a form of MnMoN₂.", "In its magnetic order, a distortion strains the crystal by up to 1.8% and shifts atoms by up to 0.03 Å, which is averaged out in the structure that is given. Before that averaging, Mn has 6 N (2 at 2.08 and 4 at 2.14 Å); Cr has 6 N (2 at 2.01 and 4 at 2.05 Å).", "It has no gap, as the valence and conduction bands overlap, by at least 0.54 eV."]}, "run_times": {"relaxation_and_ground_state": ["The learned potential PET-OMat, first guess at the structure, which DFT may not use (8 atoms): 6 s on 4 vCPUs (AMD EPYC).", "r²SCAN single point, 20 runs (8 atoms): from 8 s (243 k-points, spin-polarised) to 22 s (1,620 k-points, spin-polarised) on 4 vCPUs (AMD EPYC), summing to 4.2 min.", "r²SCAN single point, 13 runs (spin-polarised): from 8 s (16 atoms, 288 k-points, light settings) to 21 s (32 atoms, 192 k-points, light settings) on 16 vCPUs (AMD EPYC), summing to 2.6 min.", "r²SCAN relaxation, 8 runs (spin-polarised): from 12 s (8 atoms, 784 k-points, 7 steps) to 23 s (16 atoms, 648 k-points, 5 steps) on 16 vCPUs (AMD EPYC), summing to 2.2 min.", "r²SCAN single point with band energies, 4 runs (16 atoms, 648 k-points, spin-polarised): from 14 s (bands at 33 k-points) to 36 s (bands at 863 k-points) on 16 vCPUs (AMD EPYC), summing to 86 s.", "Together these used 1.9 vCPU-hours."]}}